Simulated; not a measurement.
{"material": "amorphous SiO₂/largely crystalline HfO₂ with an oxide layer of 50% Li and 50% P", "family": "dipole layers between amorphous silica and largely crystalline hafnia", "design": {"dopant": "Li", "codopant": "P", "share": 50}, "added_cations_1e14_per_cm2": {"Li": 3.63, "P": 3.63}, "method": "Learned potentials made this structure. NEP89 quenched the two films, and PET-MAD relaxed them, and then, with every mass set to 25 u, melted the middle of the stack at 5000 K, held it at 3200 K for 4.5 ps, cooled it to 1400 K in 9 ps and then to 100 K, and relaxed it. r²SCAN at 500 eV (PAW, Γ point, dipole correction) then relaxed it for up to 12 steps, towards 0.12 eV/Å. Atoms tagged 0 stayed where the potentials put them, and those tagged 2 moved as one body. The undoped stacks' and crystalline oxides' values were calculated beforehand in the DFT code, with the same PAW files. A threshold shift is the vacuum step of a blank, which is the same stack with a layer of HfO₂, less this stack's. In trials with P alone, no chain of bonds joined the silica to the hafnia in 3 of 16 cells. The shift of such a cell is that of two separate faces with the oxide between them, and not of a bonded gate stack.", "check_against_measurements": "This method missed its check: for six elements, differences between mean shifts were 0.32 V off, where 0.25 was allowed and predicting no change gives 0.44. That supports a large change's direction, and not its size. The other quantities are unchecked. No measured shift was compared for Li. No measured shift was compared for P.", "limits": "There is no silicon channel, gate metal or fixed charge, and the layer was put at the interface by hand. The potentials have no explicit long-range electrostatics. PET-MAD's energies favour large dipoles more than r²SCAN's do, so it probably exaggerates differences between layers. The slab's free faces can set its gap. The melt's height is fixed by an assumed volume for each oxide, which the added thickness mostly repeats.", "note": "This is one small glass. Its step scatters from glass to glass by 0.6 to 1.2 V, depending on the layer, so only the mean of many is a prediction. A state's shares are as the DFT code divides it among the atoms, and another division would give other shares.", "zero_of_the_shifts": "The blank only adds HfO₂ to HfO₂, which should shift nothing, yet its vacuum step lies 0.26 ± 0.05 V from that of the stack with no layer, for an unknown cause. So the zero of these shifts is unsure by about that much, and those from the blank were mostly more negative than the measured ones.", "threshold_shift_of_all_cells_V": {"mean": -0.717, "standard_error": 0.1, "cells": 127, "mean_from_the_stack_with_no_layer": -0.445}, "r2SCAN": {"vacuum_step_hafnia_less_silica_eV": -1.129, "slab_gap_eV": 4.114, "highest_filled_state_shares": {"Si": 0.0, "O": 0.96, "Hf": 0.02, "Li": 0.01, "P": 0.02}, "lowest_empty_state_shares": {"Si": 0.0, "O": 0.4, "Hf": 0.57, "Li": 0.02, "P": 0.0}, "threshold_shift_V": -0.892, "largest_force_left_eV_per_angstrom": 0.101, "dopants": {"Li": {"effective_coordination_number": 3.58, "oxygen_bond_angstrom": 1.958, "share_of_its_oxygens_on_Si": 0.21, "share_of_its_oxygens_on_Hf": 0.5}, "P": {"effective_coordination_number": 3.89, "oxygen_bond_angstrom": 1.534, "share_of_its_oxygens_on_Si": 0.07, "share_of_its_oxygens_on_Hf": 0.6}}, "Si_O_Si_bridges": 47, "oxygens_on_one_Si": 2, "O_O_bonds": 0}, "structure_from_the_learned_potentials": {"cell_angstrom": [10.5, 10.5, 29.0], "elements": "Si O O Si O O Si O O O O O O O O O O O Si Si O Si O O O O Si Si O O Si O O Si Si O Si O Si Si O O O O Si Si O O O O O O O Si Si O O O Si Si Si O O Si O O O Si O O O Si O Hf Hf O Hf O O O Hf O O Hf O O O O O O Hf Hf Hf O O O O Hf O Hf Hf O O Hf Hf O O Hf O Hf Hf O Hf O Hf O Hf O O O O O Hf O O Hf O O O Hf O O O O O O O O O O O Hf O Hf Li O Li P O O O O P O O O Li O O O P O Li P", "tags": "11011001011100100110111101100100010001010000011110010010001101101000101011122212211221222112121122221112122112222112111122112212112121122122111211111111111111111111", "positions_angstrom": [[4.065, 9.956, 11.579], [3.562, 6.794, 9.791], [6.627, 9.704, 5.488], [9.315, 2.393, 11.936], [7.862, 6.096, 12.299], [6.718, 4.893, 7.682], [4.509, 2.993, 8.395], [5.894, 2.898, 9.229], [7.6, 8.615, 7.78], [0.015, 1.28, 12.319], [5.284, 6.014, 11.598], [7.12, 9.947, 10.345], [5.556, 5.339, 5.345], [1.045, 4.351, 6.006], [4.1, 9.89, 9.97], [8.348, 3.036, 8.345], [1.243, 9.675, 5.619], [7.355, 4.783, 10.238], [1.073, 6.129, 11.26], [0.204, 8.68, 6.396], [4.17, 8.38, 11.917], [7.03, 0.217, 11.788], [2.666, 0.162, 12.078], [0.89, 7.434, 10.305], [4.457, 6.346, 7.464], [7.874, 1.616, 11.751], [3.916, 6.874, 11.375], [7.862, 9.688, 6.565], [9.864, 2.401, 6.308], [1.14, 4.78, 10.38], [4.021, 10.445, 8.505], [7.293, 3.114, 5.897], [2.915, 6.08, 5.372], [0.796, 3.26, 9.942], [3.371, 5.82, 8.527], [4.822, 3.277, 6.816], [7.117, 3.914, 8.926], [9.164, 8.547, 9.948], [1.555, 5.878, 6.261], [6.833, 6.079, 11.067], [3.652, 4.265, 8.945], [3.831, 10.454, 5.384], [1.917, 5.953, 7.842], [3.85, 1.557, 8.594], [6.113, 4.17, 6.343], [1.288, 0.764, 11.38], [6.867, 7.357, 10.052], [8.852, 5.834, 14.653], [5.402, 0.28, 12.109], [1.891, 1.73, 6.237], [5.171, 9.845, 7.523], [1.758, 2.122, 10.606], [8.015, 0.734, 7.054], [0.844, 2.901, 6.742], [9.079, 5.371, 13.138], [9.223, 9.119, 5.887], [2.683, 10.059, 7.669], [0.941, 3.118, 8.355], [0.217, 8.754, 9.623], [7.642, 8.646, 9.458], [2.395, 0.167, 6.182], [2.52, 6.287, 12.035], [7.925, 8.326, 14.921], [8.362, 2.306, 6.874], [0.776, 10.097, 10.358], [4.749, 7.971, 5.466], [0.517, 7.113, 6.004], [4.431, 6.442, 5.85], [10.49, 6.003, 12.474], [0.293, 8.938, 8.003], [9.805, 2.946, 10.49], [5.069, 9.499, 5.924], [9.831, 9.17, 17.976], [6.556, 2.06, 19.418], [8.863, 0.379, 17.512], [3.758, 9.014, 21.836], [4.876, 7.265, 22.124], [6.241, 0.262, 23.597], [2.98, 5.262, 19.142], [3.757, 5.519, 21.836], [4.873, 0.264, 22.122], [0.421, 5.606, 17.605], [7.79, 2.252, 17.69], [7.539, 9.008, 23.225], [3.758, 2.016, 21.834], [10.286, 7.204, 20.002], [9.009, 5.511, 21.836], [6.285, 2.008, 21.638], [8.683, 0.258, 23.647], [7.624, 7.23, 19.874], [7.44, 6.547, 15.95], [2.291, 9.012, 23.229], [1.094, 5.724, 19.497], [3.434, 3.766, 23.648], [5.443, 3.128, 13.911], [5.211, 3.662, 19.904], [8.683, 3.757, 23.646], [4.873, 3.767, 22.122], [8.688, 7.26, 23.653], [7.536, 2.008, 23.223], [3.908, 0.417, 18.565], [8.594, 0.152, 15.492], [10.141, 3.763, 16.27], [2.288, 2.015, 23.224], [3.878, 7.023, 18.396], [0.992, 3.765, 23.598], [9.01, 9.008, 21.836], [0.644, 9.03, 19.448], [4.3, 5.364, 14.402], [10.127, 7.26, 22.128], [10.123, 3.76, 22.123], [1.039, 9.003, 21.645], [7.538, 5.509, 23.225], [10.3, 0.3, 20.103], [6.51, 8.763, 19.329], [3.44, 7.267, 23.655], [1.008, 1.841, 19.472], [7.07, 8.075, 17.495], [2.913, 2.247, 19.099], [5.122, 0.286, 20.051], [6.287, 9.006, 21.641], [6.246, 7.26, 23.598], [3.964, 3.757, 18.097], [5.306, 5.473, 18.063], [6.242, 3.763, 23.596], [2.288, 5.515, 23.228], [1.975, 10.45, 18.823], [1.035, 2.008, 21.64], [7.784, 3.755, 19.71], [9.103, 3.722, 18.024], [6.286, 5.51, 21.64], [10.264, 1.748, 17.922], [1.036, 5.509, 21.642], [0.084, 3.791, 19.71], [8.099, 5.508, 17.722], [3.434, 0.266, 23.647], [9.008, 2.007, 21.832], [5.086, 7.284, 19.993], [0.997, 7.259, 23.603], [0.992, 0.264, 23.598], [7.718, 9.997, 13.117], [6.691, 5.481, 19.522], [2.088, 7.618, 19.056], [10.124, 0.259, 22.123], [5.509, 1.4, 14.519], [1.347, 5.286, 15.195], [8.882, 7.344, 18.459], [0.931, 4.601, 16.436], [6.184, 10.225, 15.108], [3.211, 7.626, 14.302], [6.499, 4.83, 15.455], [9.142, 3.719, 12.884], [4.098, 6.78, 15.126], [5.526, 7.304, 15.374], [4.59, 9.054, 18.01], [2.002, 3.751, 17.156], [5.684, 8.913, 16.387], [7.48, 0.09, 19.008], [3.456, 6.546, 16.506], [5.133, 1.876, 17.939], [5.221, 4.158, 14.959], [4.443, 3.586, 16.138], [1.701, 6.515, 13.927], [7.581, 9.78, 14.685]]}, "structure_after_r2SCAN": {"cell_angstrom": [10.5, 10.5, 29.0], "elements": "Si O O Si O O Si O O O O O O O O O O O Si Si O Si O O O O Si Si O O Si O O Si Si O Si O Si Si O O O O Si Si O O O O O O O Si Si O O O Si Si Si O O Si O O O Si O O O Si O Hf Hf O Hf O O O Hf O O Hf O O O O O O Hf Hf Hf O O O O Hf O Hf Hf O O Hf Hf O O Hf O Hf Hf O Hf O Hf O Hf O O O O O Hf O O Hf O O O Hf O O O O O O O O O O O Hf O Hf Li O Li P O O O O P O O O Li O O O P O Li P", "tags": "11011001011100100110111101100100010001010000011110010010001101101000101011122212211221222112121122221112122112222112111122112212112121122122111211111111111111111111", "positions_angstrom": [[4.069, 9.876, 11.564], [3.588, 6.801, 9.777], [6.627, 9.704, 5.488], [9.348, 2.209, 11.91], [7.869, 5.944, 12.351], [6.718, 4.893, 7.682], [4.509, 2.993, 8.395], [5.893, 2.904, 9.224], [7.6, 8.615, 7.78], [0.07, 1.15, 12.328], [5.301, 5.988, 11.591], [7.041, 9.914, 10.243], [5.556, 5.339, 5.345], [1.045, 4.351, 6.006], [4.097, 9.861, 9.961], [8.348, 3.036, 8.345], [1.243, 9.675, 5.619], [7.386, 4.757, 10.239], [1.048, 6.044, 11.198], [0.204, 8.68, 6.396], [4.102, 8.312, 11.932], [7.045, 0.049, 11.741], [2.716, 0.124, 12.105], [0.835, 7.343, 10.248], [4.457, 6.346, 7.464], [7.922, 1.415, 11.784], [3.906, 6.806, 11.37], [7.862, 9.688, 6.565], [9.864, 2.401, 6.308], [1.058, 4.68, 10.357], [4.021, 10.445, 8.505], [7.293, 3.114, 5.897], [2.915, 6.08, 5.372], [0.783, 3.15, 9.938], [3.371, 5.82, 8.527], [4.822, 3.277, 6.816], [7.117, 3.914, 8.926], [9.171, 8.625, 9.958], [1.555, 5.878, 6.261], [6.863, 6.029, 11.099], [3.652, 4.265, 8.945], [3.831, 10.454, 5.384], [1.917, 5.953, 7.842], [3.85, 1.557, 8.594], [6.113, 4.17, 6.343], [1.345, 0.691, 11.382], [6.957, 7.31, 10.095], [9.038, 5.512, 14.637], [5.427, 0.13, 12.124], [1.891, 1.73, 6.237], [5.171, 9.845, 7.523], [1.79, 2.049, 10.595], [8.015, 0.734, 7.054], [0.844, 2.901, 6.742], [9.137, 5.186, 13.079], [9.223, 9.119, 5.887], [2.683, 10.059, 7.669], [0.941, 3.118, 8.355], [0.229, 8.72, 9.617], [7.654, 8.616, 9.443], [2.395, 0.167, 6.182], [2.505, 6.159, 11.936], [7.737, 7.785, 14.596], [8.362, 2.306, 6.874], [0.88, 10.009, 10.358], [4.749, 7.971, 5.466], [0.517, 7.113, 6.004], [4.431, 6.442, 5.85], [10.495, 5.91, 12.431], [0.293, 8.938, 8.003], [9.808, 2.714, 10.436], [5.069, 9.499, 5.924], [9.994, 8.45, 17.682], [6.687, 1.376, 19.134], [8.996, -0.336, 17.322], [3.894, 8.285, 21.543], [5.012, 6.536, 21.832], [6.377, -0.467, 23.304], [3.117, 4.537, 18.845], [3.893, 4.79, 21.544], [5.01, -0.465, 21.829], [0.527, 4.833, 17.333], [7.939, 1.544, 17.446], [7.675, 8.279, 22.933], [3.894, 1.287, 21.542], [10.416, 6.475, 19.71], [9.145, 4.782, 21.544], [6.421, 1.279, 21.346], [8.819, -0.471, 23.355], [7.738, 6.544, 19.592], [7.464, 5.982, 15.78], [2.427, 8.283, 22.937], [1.238, 4.998, 19.212], [3.57, 3.037, 23.356], [5.492, 2.61, 13.486], [5.335, 2.97, 19.593], [8.819, 3.028, 23.354], [5.009, 3.038, 21.83], [8.824, 6.531, 23.361], [7.672, 1.278, 22.93], [4.043, -0.272, 18.242], [8.601, -0.5, 15.329], [10.242, 3.034, 15.955], [2.424, 1.286, 22.932], [4.004, 6.331, 18.12], [1.128, 3.036, 23.306], [9.146, 8.279, 21.543], [0.783, 8.302, 19.165], [4.354, 4.778, 14.143], [10.263, 6.531, 21.835], [10.259, 3.03, 21.83], [1.175, 8.274, 21.353], [7.674, 4.78, 22.933], [10.409, -0.428, 19.8], [6.615, 8.087, 19.097], [3.576, 6.538, 23.363], [1.147, 1.11, 19.187], [7.232, 7.485, 17.242], [3.029, 1.555, 18.729], [5.221, -0.427, 19.75], [6.423, 8.277, 21.349], [6.382, 6.531, 23.306], [4.09, 3.069, 17.746], [5.445, 4.806, 17.742], [6.378, 3.034, 23.304], [2.424, 4.786, 22.936], [2.136, 9.736, 18.615], [1.171, 1.279, 21.348], [7.918, 3.062, 19.436], [9.242, 3.032, 17.746], [6.422, 4.781, 21.348], [10.412, 1.047, 17.642], [1.172, 4.78, 21.35], [0.216, 3.068, 19.435], [8.193, 4.823, 17.468], [3.57, -0.463, 23.354], [9.144, 1.278, 21.54], [5.214, 6.55, 19.714], [1.133, 6.53, 23.311], [1.128, -0.465, 23.305], [7.726, 9.632, 12.932], [6.818, 4.788, 19.231], [2.214, 6.882, 18.78], [10.26, -0.47, 21.831], [5.404, 0.87, 14.114], [1.363, 4.627, 14.864], [9.034, 6.65, 18.214], [1.022, 3.892, 16.102], [6.147, 9.758, 14.895], [3.259, 7.056, 14.2], [6.645, 4.277, 15.012], [9.19, 3.565, 12.788], [4.103, 6.12, 14.967], [5.496, 6.66, 15.323], [4.715, 8.337, 17.753], [2.16, 3.065, 16.74], [5.765, 8.327, 16.131], [7.621, -0.599, 18.816], [3.414, 5.745, 16.289], [5.276, 1.19, 17.647], [5.349, 3.582, 14.595], [4.686, 2.929, 15.805], [1.633, 6.11, 13.867], [7.528, 9.271, 14.471]]}, "run_times": ["melt and quench of 2 cells with the learned potential PET-MAD, 64 runs (164 atoms): 2,331 to 5,961 s each on 4 vCPUs (AMD EPYC, Intel Xeon).", "r²SCAN relaxation, 128 runs (164 atoms): 110 to 1,378 s each on 16 vCPUs (AMD EPYC, Intel Xeon).", "HSE06 single point, 4 runs (164 atoms): 411 to 694 s each on 16 vCPUs (AMD EPYC, Intel Xeon)."]}